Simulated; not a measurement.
{"formula": "TlBiSnS3", "space_group": "P2_1/m", "property": "spin–orbit splittings at the band edges", "method": {"name": "r²SCAN with spin–orbit coupling", "program": "dft", "known_error": "In our tests on 11 semiconductors with no atom heavier than tellurium, r²SCAN's split-off energies were typically 5% under the measured ones (in Carrier and Wei, arXiv:cond-mat/0403409), while its gaps are usually too narrow, and its spin splittings have had only one test against measurement (Sakano et al., arXiv:1205.3005)."}, "notes": ["The bands, and so the gap, were made self-consistent with spin–orbit coupling, with no atom moved.", "The crystal has an inversion, which with time reversal keeps every level twofold, so no band's spins are split.", "Coordinates of k are in the reciprocal axes of the conventional cell.", "The remaining notes are on the crystal's structure and ground state.", "The ground state's two gaps alone don't show whether spin–orbit coupling has inverted the bands.", "Without spin–orbit coupling, the gap in r²SCAN+rVV10 of a compound of Pb, Bi or Po can be far wider than the real one, as it is in PbTe and Bi₂Te₃.", "With spin–orbit coupling a gap in r²SCAN+rVV10 is usually too narrow, unless the bands are inverted, so it needn't be nearer the real one than the gap without."], "caution": "Some of these results are doubtful; see the notes after them.", "values": {"r²SCAN_gap_without_the_coupling_eV": 1.0, "r²SCAN_gap_with_the_coupling_eV": 0.75, "valence_top_at": "near k = (0, 0, 0.38)", "conduction_bottom_at": "near k = (0.5, 0.42, −0.5)", "valence_spin_splitting_meV": 0, "valence_spin_splitting_coefficient_α_eV_Å": 0, "conduction_spin_splitting_meV": 0, "conduction_spin_splitting_coefficient_α_eV_Å": 0}, "structure": {"cell": {"a": 8.095, "b": 4.074, "c": 9.478, "beta": 94.88}, "sites": [["Tl", "2e", 0.0894, 0.25, 0.1841], ["Bi", "2e", 0.4043, 0.25, 0.833], ["Sn", "2e", 0.7434, 0.25, 0.512], ["S", "2e", 0.139, 0.25, 0.6386], ["S", "2e", 0.4768, 0.25, 0.3364], ["S", "2e", 0.7311, 0.25, 0.0029]], "relaxed_in": "r²SCAN+rVV10", "starting_structure": "a calculated one from the Alexandria database"}, "ground_state": {"method": "r²SCAN+rVV10", "program": "dft", "energy_above_hull_meV_per_atom": 14, "magnetic_order": "none"}, "notes_on_the_results": {"notes": ["In so narrow a gap the coupling may have inverted the bands, which this calculation doesn't check.", "Without the coupling, neither edge is a threefold level that lies clear of the other bands, so no split-off energy is given."]}, "run_times": {"this_property": ["r²SCAN single point, 2 runs (12 atoms): 15 s (36 k-points) and 31 s (140 k-points) on 4 vCPUs (Intel Xeon).", "r²SCAN single point with band energies, 3 runs (12 atoms, 36 k-points): from 7 s (bands at 86 k-points) to 18 s (bands at 75 k-points) on 16 vCPUs, summing to 33 s.", "r²SCAN single point with band energies, 2 runs (12 atoms, 36 k-points, bands at 45 k-points): 36 to 39 s each on 4 vCPUs (Intel Xeon).", "r²SCAN+SOC single point with band energies (12 atoms, 36 k-points, with a search for the band edges over many further k-points): 13 s on 16 vCPUs (Intel Xeon).", "Together these used 20 vCPU-minutes."]}}